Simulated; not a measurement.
{"formula": "VPt3", "space_group": "I4/mmm", "property": "relaxed structure and ground state", "method": {"name": "r²SCAN+rVV10", "program": "dft", "spin_orbit_shift_from": {"band gap": "r²SCAN+rVV10+SOC", "formation energy": "r²SCAN+rVV10+SOC"}, "in_general": "The crystal is relaxed with density functional theory in a plane-wave PAW code, using r²SCAN+rVV10, with spin. That is r²SCAN, a meta-GGA functional, with the nonlocal rVV10 term for dispersion forces. DFT starts from a learned potential's guess (PET-MAD or PET-OMat) where that lies near the starting structure, and from the starting structure too where the guess goes far. A few collinear magnetic orders are tried wherever a moment survives, and the relaxation keeps the starting symmetry unless such an order lowers it. All this is at 0 K, for perfectly ordered crystals, without zero-point energy, spin–orbit coupling or a Hubbard U.", "caveats": ["In our tests, without rVV10, r²SCAN made most magnetic metals' net moments too large, a few by over half. A weak moment can be several times too large, and even a large one may not be real."]}, "notes": ["In our tests, without rVV10, r²SCAN made most magnetic metals' net moments too large, a few by over half. A weak moment can be several times too large, and even a large one may not be real."], "structure": {"cell": {"a": 3.848, "c": 7.879}, "sites": [["V", "2a", 0, 0, 0], ["Pt", "2b", 0, 0, 0.5], ["Pt", "4d", 0, 0.5, 0.25]], "relaxed_in": "r²SCAN+rVV10", "starting_structure": "a measured one from the Crystallography Open Database", "before_relaxation": {"space_group": "I4/mmm", "cell": {"a": 3.861, "c": 7.824}, "sites": [["V", "2a", 0, 0, 0], ["Pt", "2b", 0, 0, 0.5], ["Pt", "4d", 0, 0.5, 0.25]]}}, "values": {"volume_Å3_per_atom": 14.58, "density_g_per_cm3": 18.11, "formation_energy_eV_per_atom": -0.517, "cohesive_energy_eV_per_atom": 6.34, "band_gap_eV": 0.0, "formation_energy_with_spin_orbit_eV_per_atom": -0.503, "band_gap_with_spin_orbit_eV": 0.0, "magnetic_order": "antiferromagnetic", "net_spin_moment_μB_per_formula_unit": 0.0, "largest_atomic_spin_moment_μB": 1.32}, "measured": ["Measured at an unlisted temperature: a = 3.861 Å and c = 7.824 Å (Dwight et al., Acta Crystallographica 14, 75, 1961; COD 2311011). The relaxed volume is the same."], "notes_on_the_results": {"notes": ["Relaxed VPt₃: space group I4/mmm, 4 atoms in the primitive cell, 14.58 Å³ per atom, 18.11 g/cm³", "Neighbours: V has 12 Pt (4 at 2.72 and 8 at 2.75 Å) [cuboctahedron]. Pt1 has 4 V at 2.72 Å and 8 Pt at 2.75 Å [cuboctahedron]. Pt2 has 8 Pt (4 at 2.72 and 4 at 2.75 Å) and 4 V at 2.75 Å [cuboctahedron]. The shortest V–V distance is 3.85 Å.", "Formation energy: −0.517 eV per atom, from bcc V (space group Im-3m) and fcc Pt (space group Fm-3m).", "Cohesive energy: 6.34 eV per atom, from free atoms. The elements' own are V 4.93, Pt 6.12. The calculated values leave out spin–orbit coupling.", "Magnetism: antiferromagnetic, with no net moment. Spins are opposed in all of the V–V pairs at 3.85 Å and in half at 4.79 Å. The spins form alternating (110) layers, 2.7 Å apart. The moments within atomic spheres, whose radii are about 0.4 of each atom's shortest bond and so grow with it, are V ±1.32, Pt1 ±0.09 μB.", "This is the lowest state found from five collinear starts. On the structure relaxed from parallel spins, rougher runs with fewer k-points give the states these energies in meV per V, by the share of V–V pairs that are opposed: this order (all at 3.85 Å and half at 4.79 Å), −18.6; none at 3.85 Å and all at 4.79 Å, −3.7; parallel, 0; half at 3.85 Å and half at 4.79 Å, +66. With each relaxed and with the full k-points, this state lies 19.6 meV per V below parallel spins. The list leaves out the state without moments, which lies at +92.", "Band gap (r²SCAN+rVV10): none, so it is a metal. The density of states at the Fermi level, averaged over about 0.1 eV, is 0.71 per eV per atom.", "In r²SCAN+rVV10 it is a metal with spin–orbit coupling and without it. The coupling raises the density of states at the Fermi level by 0.03 per eV per atom, to 0.74.", "Spin moments in μB with the coupling (and without it, on the same k-mesh), started from the ground state's own along c: V 1.31 (1.32). Orbital moments aren't counted.", "In r²SCAN+rVV10 the coupling raises the formation energy by 0.014 eV per atom, to −0.503."]}, "run_times": {"this_calculation": ["The learned potential PET-OMat, first guess at the structure, which DFT may not use (4 atoms): 9 s on 4 vCPUs (Intel Xeon).", "r²SCAN+rVV10 single point, 5 runs: from 4 s (4 atoms, 600 k-points, light settings) to 15 s (8 atoms, 300 k-points, spin-polarised, light settings) on 4 vCPUs, summing to 41 s.", "r²SCAN+rVV10 single point, 2 runs (8 atoms, spin-polarised): 12 s (300 k-points, light settings) and 45 s (1,728 k-points) on 16 vCPUs.", "r²SCAN+rVV10 relaxation (4 atoms, 600 k-points, spin-polarised, 5 steps): 18 s on 4 vCPUs (Intel Xeon).", "r²SCAN+rVV10 relaxation, 2 runs (spin-polarised): 16 s (4 atoms, 3,456 k-points, 5 steps) and 70 s (8 atoms, 1,728 k-points, 4 steps) on 16 vCPUs (Intel Xeon).", "r²SCAN+rVV10 relaxation, 2 runs (8 atoms, spin-polarised): 79 s (375 k-points, 5 steps) and 2.4 min (810 k-points, 4 steps) on 16 vCPUs.", "r²SCAN+rVV10 single point (8 atoms, 810 k-points, spin-polarised): 53 s on 16 vCPUs (Intel Xeon).", "r²SCAN+rVV10 single point with band energies (8 atoms, 1,728 k-points, bands at 296 k-points, spin-polarised): 36 s on 16 vCPUs (Intel Xeon).", "r²SCAN+rVV10 single point with density of states (8 atoms, 180 k-points, 1,440-point k-mesh for the density of states, spin-polarised): 17 s on 16 vCPUs (Intel Xeon).", "r²SCAN+rVV10+SOC single point with density of states (8 atoms, 180 k-points, 1,440-point k-mesh for the density of states): 90 s on 16 vCPUs (AMD EPYC).", "Together these used 2.6 vCPU-hours."]}}